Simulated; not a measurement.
{"material": "amorphous B₇₅N₂₅ at 3.126 g/cm³", "family": "covalent amorphous films", "design": {"base": "B", "second": "N", "second_percent": 25, "third": null, "third_percent": 0, "fourth": null, "fourth_percent": 0, "packing": 105}, "nominal_atomic_percent": {"B": 75.0, "N": 25.0}, "method": "One cell of this glass, which learned potentials quenched from the melt and DFT then relaxed. One cell's values scatter about the glass's. Springs hindered gas molecules from forming while it was hot, and where there is Si they also hinder any O from bonding to C or H. The density is an input. So fast a quench leaves far more dangling bonds than a real film has, and the composition may really crystallise or unmix. VASP then calculated the cells in r²SCAN+rVV10 at one k-point, without spin. A cell counts as relaxed if no force is over 0.15 eV/Å. A learned potential proposes how the ions follow a strain or a field, and directions in which it slides are pinned. That can leave one cell's modulus a fifth too high. The moduli are Voigt's averages, an upper bound. Neighbours are counted within 0.4 Å of the sum of their covalent radii but not across four-membered rings, and their means are over the atoms other than hydrogen. The mean bond length averages each kind of bond's median, and leaves out bonds to hydrogen. The formation energy is from the elements' crystals and molecules, whose runs had their own cutoff and k-meshes, with no correction. The electrons' responses are plain r²SCAN's. The spectrum is of independent electrons on a finer mesh, with the empty bands raised by HSE06's shift. The index is at 633 nm, from ε∞ in a finite field, with that spectrum's dispersion. A defect's absorption can pull a cell's index below √ε∞.", "check_against_measurements": {"summary": "Against measurements on deposited films, at their measured densities, this method's mean error, and its root-mean-square error in a change, were: Young's modulus 15% high and 31% (9 cases, and 4 with no value); index 31% high and 76% (10 cases, and 7 with no value); dielectric constant κ 4% low and 23% (13 cases, and 1 with no value). Over amorphous materials of all sorts, they were 1% high and 2% for 50 bond lengths, and 1% high and 13% for 53 coordination numbers. The index did no better than predicting no change. No formation energy or thermal conductivity was compared.", "properties": {"Young's modulus": {"bar": "missed, with an error in a change of 31%, against a bar of 22% and 143% for predicting no change", "least_change_taken_as_resolved": "37%"}, "dielectric constant κ": {"bar": "missed, with an error in a change of 23%, against a bar of 15% and 40% for predicting no change", "least_change_taken_as_resolved": "27%"}, "mean bond length": {"bar": "missed, with an error in a change of 2.7% among films, against a bar of 2% and 22% for predicting no change", "least_change_taken_as_resolved": "4%"}, "mean coordination number": {"bar": "missed, with an error in a change of 13% (15% among films), against a bar of 10% and 69% for predicting no change", "least_change_taken_as_resolved": "17%"}}, "failed": {"refractive index": "an error in a change of 76%, against a bar of 3.5% and 18% for predicting no change"}}, "atoms_in_the_cell": {"B": 75, "N": 25}, "density_g_per_cm3": 3.126, "youngs_modulus_gpa": 673.316, "mean_coordination": 4.96, "mean_bond_length_angstrom": 1.67, "formation_energy_ev_per_atom": -0.289, "pressure_gpa": 20.462, "bulk_modulus_gpa": 346.075, "shear_modulus_gpa": 286.338, "hse06_gap_between_levels_at_gamma_ev": 0.898, "failures": ["It gave no response to a field. Its ε∞ was very uneven or far too large, as a level in the gap can make it, and is left out."], "structure_from_the_learned_potential": {"cubic_cell_side_angstrom": 8.512, "positions_angstrom": {"B": [[6.015, 7.422, 8.186], [4.698, 4.703, 3.204], [7.182, 8.459, 5.288], [5.263, 6.44, 2.581], [6.403, 3.939, 3.378], [5.569, 0.769, 3.115], [3.088, 6.234, 1.782], [1.552, 1.997, 8.24], [5.661, 3.663, 6.408], [5.148, 0.128, 0.759], [0.207, 3.696, 5.28], [3.088, 6.266, 7.408], [3.638, 6.217, 3.495], [5.777, 7.372, 5.374], [0.812, 6.875, 6.639], [3.564, 0.851, 1.022], [5.922, 6.337, 6.792], [2.849, 0.473, 2.595], [8.327, 8.198, 3.95], [4.677, 1.747, 0.155], [3.119, 2.397, 0.387], [1.225, 4.374, 3.158], [8.459, 8.274, 6.376], [0.679, 6.926, 2.82], [1.515, 6.727, 1.312], [4.003, 0.517, 3.833], [1.479, 1.968, 4.033], [1.441, 7.362, 4.38], [2.035, 5.153, 0.995], [4.614, 5.175, 6.181], [4.567, 2.097, 3.781], [4.506, 5.441, 1.534], [8.166, 0.276, 8.04], [7.008, 7.028, 4.193], [3.623, 6.999, 5.019], [4.837, 7.507, 3.854], [6.893, 1.71, 5.308], [6.841, 1.743, 1.116], [5.837, 0.701, 7.742], [8.395, 5.451, 4.817], [5.77, 0.473, 6.05], [7.797, 2.821, 3.17], [6.219, 4.082, 0.339], [3.645, 3.297, 2.925], [2.322, 2.684, 5.89], [0.553, 1.042, 1.823], [2.803, 0.332, 6.672], [7.178, 7.792, 1.812], [4.417, 1.206, 6.824], [6.735, 5.816, 5.343], [2.944, 7.861, 1.344], [7.419, 5.174, 2.531], [2.651, 8.46, 4.919], [6.325, 2.191, 3.742], [2.382, 2.771, 1.853], [5.241, 3.097, 2.417], [7.344, 5.244, 6.879], [4.137, 0.069, 5.55], [4.118, 2.643, 5.959], [0.982, 0.401, 4.893], [3.699, 3.938, 8.203], [2.905, 4.534, 3.826], [2.198, 5.134, 5.334], [4.527, 7.061, 1.017], [2.31, 7.281, 2.833], [0.126, 3.559, 1.047], [8.185, 6.033, 0.307], [5.637, 2.831, 5.053], [5.681, 4.6, 4.812], [0.566, 1.295, 6.208], [7.728, 2.702, 7.435], [3.105, 2.811, 4.462], [1.787, 8.033, 0.19], [4.757, 6.123, 8.019], [1.181, 4.396, 7.459]], "N": [[5.712, 2.732, 1.025], [1.124, 6.209, 5.291], [0.516, 3.164, 3.907], [6.718, 6.569, 2.732], [2.47, 4.938, 8.118], [1.554, 3.958, 6.053], [3.354, 5.889, 5.95], [6.753, 3.886, 7.401], [8.395, 8.301, 2.483], [0.189, 5.487, 3.262], [1.77, 1.521, 2.591], [4.27, 3.844, 6.84], [0.512, 3.168, 8.164], [0.176, 5.655, 7.457], [8.063, 2.284, 1.805], [2.176, 7.513, 7.36], [6.187, 0.466, 1.788], [1.424, 3.986, 1.72], [8.07, 2.403, 6.0], [4.89, 4.802, 0.31], [7.137, 1.406, 8.162], [7.556, 4.77, 1.049], [0.881, 0.712, 0.344], [1.901, 1.598, 6.82], [7.414, 7.374, 0.349]]}}, "structure_relaxed_by_dft": {"cubic_cell_side_angstrom": 8.512, "positions_angstrom": {"B": [[5.97, 7.399, 8.219], [4.669, 4.719, 3.288], [7.099, 8.434, 5.337], [5.237, 6.449, 2.612], [6.417, 3.999, 3.344], [5.555, 0.818, 3.141], [3.114, 6.263, 1.737], [1.593, 1.979, 8.208], [5.671, 3.669, 6.434], [5.116, 0.145, 0.826], [0.269, 3.453, 5.35], [3.108, 6.247, 7.412], [3.616, 6.205, 3.462], [5.815, 7.295, 5.326], [0.834, 6.885, 6.649], [3.525, 0.941, 1.037], [5.912, 6.331, 6.755], [2.874, 0.468, 2.598], [8.29, 8.239, 3.973], [4.666, 1.783, 0.184], [3.092, 2.406, 0.351], [1.271, 4.41, 3.135], [8.399, 8.236, 6.36], [0.738, 6.947, 2.717], [1.537, 6.731, 1.259], [4.026, 0.54, 3.832], [1.46, 1.938, 4.053], [1.623, 7.354, 4.382], [2.083, 5.131, 0.989], [4.611, 5.185, 6.141], [4.573, 2.141, 3.808], [4.515, 5.414, 1.555], [8.163, 0.258, 8.086], [7.085, 7.022, 4.214], [3.395, 6.99, 4.961], [4.737, 7.437, 3.991], [6.88, 1.658, 5.279], [6.841, 1.753, 1.144], [5.799, 0.731, 7.766], [8.401, 5.964, 4.588], [5.702, 0.356, 6.114], [7.798, 2.865, 3.16], [6.229, 4.094, 0.333], [3.632, 3.311, 2.955], [2.304, 2.639, 5.882], [0.578, 1.042, 1.837], [2.8, 0.325, 6.675], [7.175, 7.786, 1.834], [4.338, 1.165, 6.867], [6.793, 5.719, 5.342], [3.032, 7.907, 1.281], [7.411, 5.198, 2.506], [2.628, 0.037, 4.955], [6.299, 2.329, 3.731], [2.49, 2.775, 1.877], [5.231, 3.182, 2.419], [7.419, 5.195, 6.816], [4.133, 8.504, 5.484], [4.08, 2.6, 5.988], [0.962, 0.401, 4.847], [3.7, 3.901, 8.202], [2.84, 4.555, 3.835], [2.204, 5.081, 5.314], [4.574, 7.069, 1.01], [2.348, 7.315, 2.791], [0.152, 3.561, 1.041], [8.228, 6.059, 0.309], [5.611, 2.763, 5.11], [5.691, 4.577, 4.797], [0.535, 1.205, 6.249], [7.718, 2.672, 7.464], [3.105, 2.848, 4.485], [1.826, 8.037, 0.173], [4.76, 6.107, 8.006], [1.175, 4.388, 7.475]], "N": [[5.719, 2.744, 1.035], [1.142, 6.237, 5.271], [0.485, 3.211, 3.926], [6.7, 6.594, 2.746], [2.478, 4.916, 8.109], [1.482, 3.942, 6.064], [3.314, 5.872, 5.95], [6.773, 3.873, 7.404], [8.42, 8.273, 2.5], [0.221, 5.538, 3.184], [1.777, 1.542, 2.614], [4.284, 3.831, 6.835], [0.506, 3.146, 8.157], [0.2, 5.649, 7.46], [8.073, 2.289, 1.82], [2.172, 7.495, 7.345], [6.192, 0.482, 1.846], [1.44, 3.98, 1.708], [8.051, 2.321, 6.004], [4.892, 4.789, 0.31], [7.135, 1.393, 8.189], [7.575, 4.792, 1.039], [0.895, 0.705, 0.354], [1.846, 1.556, 6.78], [7.419, 7.399, 0.352]]}}, "run_times": ["melt and quenches on learned NEPs in LAMMPS, and an anneal on PET-MAD-S 1.6, 6 runs (100 atoms): 7,734 to 8,811 s each on 4 vCPUs (AMD EPYC).", "r²SCAN+rVV10 relaxation in VASP, 6 runs (100 atoms): 366 to 1,124 s each on 16 vCPUs (AMD EPYC, Intel Xeon).", "r²SCAN response to a field in VASP, 3 runs (100 atoms): 673 to 2,866 s each on 16 vCPUs (AMD EPYC).", "a step, with no result: 1,970 s on 16 vCPUs (Intel Xeon).", "r²SCAN+rVV10 force constants in VASP, 3 runs (100 atoms): 279 to 339 s each on 16 vCPUs (Intel Xeon).", "r²SCAN+rVV10 elastic constants in VASP, 5 runs (100 atoms): 604 to 1,327 s each on 16 vCPUs (AMD EPYC).", "HSE06 levels in VASP, 3 runs (100 atoms): 51 to 99 s each on 16 vCPUs (AMD EPYC).", "r²SCAN optical spectrum in VASP, 3 runs (100 atoms): 130 to 343 s each on 16 vCPUs (AMD EPYC, Intel Xeon)."]}